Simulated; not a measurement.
{"material": "NiAl(110) on Mg-ended MgB₂(0001) (aluminium diboride structure)", "family": "metal films on borides", "design": {"metal": "NiAl(110)", "substrate": "MgB2(0001):Mg"}, "interface": "NiAl(110) on Mg-ended MgB₂(0001) (aluminium diboride structure)", "metal_structure": "caesium chloride", "model": "A clean film on a clean face, at 0 K. It is strained to a common cell with at least six of its atoms to a layer, and never to a smaller one or a multiple of that, even where the two lattices match, so it usually meets the face at many different sites. The work of adhesion is the work to part them, or twice the metal's surface energy if that is less. The contact angle follows from it by the Young–Dupré equation.", "method": "r²SCAN+rVV10 with PAW at 450 eV, in the DFT code. The learned potential PET-MAD searched for the face's reconstruction and the film's placing, and DFT relaxed the lowest that it found, with the ceramic's lower half held and the film's outer layers rigid. There is no dipole correction. Each material's crystal and surface energy, and an insulator's band edges, were calculated once beforehand, and aren't among this design's timed runs.", "check_against_measurements": {"summary": "The work of adhesion was compared with published wetting, mostly read at second hand (Samsonov 1973, Passerone 2006 and 2007, and others). Nearly all is of liquid drops, whose works were divided by 0.78, the median ratio of the liquids' measured tensions to the calculated surface energies. On 18 pairs, changes were 1.21 J/m² off, against 1.36 for predicting none. All 18 were calculated to wet fully, though 13 were measured at over 90°, perhaps on oxidised faces. Each value is then twice the metal's surface energy, whatever the substrate. With one disputed pair, Cu on TiB₂, the method is no better than predicting no change. The height is unchecked. Those pairs are all on TiB₂, ZrB₂ and HfB₂, so the other borides are unchecked, as are films of Sb, Bi and compounds.", "properties": {"work of adhesion": {"bar": "missed, with an error in a change of 1.21 J/m² where at most 0.45 was allowed, and 55% of signs right where 80% were needed", "least_change_taken_as_resolved": "1.3 J/m²"}}}, "warnings": ["This face's ending names its highest atoms, or an ionic crystal's highest cation, which needn't make up its whole outer plane.", "The film is perfectly ordered, and none of its elements is let gather at a face. Its contact angle is only formal."], "work_of_adhesion_J_per_m2": 2.58, "work_to_part_J_per_m2": 2.58, "work_to_part_before_sides_relax_J_per_m2": 2.85, "work_to_part_by_PET_MAD_J_per_m2": 2.1, "given_back_as_sides_relax_J_per_m2": {"film": 0.26, "ceramic": 0.02}, "contact_angle_degrees": 73, "metal_surface_energy_J_per_m2": 2.0, "ceramic_surface_energy_mean_of_both_faces_J_per_m2": 2.31, "first_layer_above_highest_ceramic_atom_angstrom": 2.39, "first_layer_to_nearest_ceramic_atom": {"Al–Mg": {"least_angstrom": 2.71, "mean_angstrom": 2.79, "film_atoms": 8, "film_atoms_near_the_least": 8, "near_means_within_angstrom": 0.35}, "Al–B": {"least_angstrom": 4.13, "mean_angstrom": 4.24, "film_atoms": 8, "film_atoms_near_the_least": 8, "near_means_within_angstrom": 0.35}, "Ni–Mg": {"least_angstrom": 2.54, "mean_angstrom": 2.63, "film_atoms": 8, "film_atoms_near_the_least": 8, "near_means_within_angstrom": 0.35}, "Ni–B": {"least_angstrom": 3.97, "mean_angstrom": 4.13, "film_atoms": 8, "film_atoms_near_the_least": 6, "near_means_within_angstrom": 0.35}}, "in_the_top_angstrom_of_a_cell_of_the_bare_face": "1 Mg", "area_angstrom2": 89.6, "film_principal_strains": [0.0173, -0.046], "angle_as_laid_between_film_shortest_in_plane_bond_and_face_shortest_repeat_degrees": 7.6, "k_mesh": [3, 3, 1], "crystals": ["MgB₂ is indexed in P6/mmm, with a = 3.067 Å, c = 3.504 Å, as DFT relaxed it. It started from the Crystallography Open Database's entry 1000026, which PET-MAD relaxed first.", "NiAl is indexed in Pm-3m, with a = 2.857 Å, as DFT relaxed it. It started from the Crystallography Open Database's entry 9008802, which PET-MAD relaxed first."], "structure_relaxed_by_PET_MAD": {"cell_angstrom": [[7.669, -2.657, 0.0], [3.068, 10.626, 0.0], [0.0, 0.0, 28.158]], "elements": ["Mg", "Mg", "Mg", "Mg", "Mg", "Mg", "Mg", "Mg", "Mg", "Mg", "Mg", "B", "B", "B", "B", "B", "B", "B", "B", "B", "B", "B", "B", "B", "B", "B", "B", "B", "B", "B", "B", "B", "B", "Mg", "Mg", "Mg", "Mg", "Mg", "Mg", "Mg", "Mg", "Mg", "Mg", "Mg", "B", "B", "B", "B", "B", "B", "B", "B", "B", "B", "B", "B", "B", "B", "B", "B", "B", "B", "B", "B", "B", "B", "Mg", "Mg", "Mg", "Mg", "Mg", "Mg", "Mg", "Mg", "Mg", "Mg", "Mg", "B", "B", "B", "B", "B", "B", "B", "B", "B", "B", "B", "B", "B", "B", "B", "B", "B", "B", "B", "B", "B", "B", "Al", "Al", "Al", "Al", "Al", "Al", "Al", "Al", "Ni", "Ni", "Ni", "Ni", "Ni", "Ni", "Ni", "Ni", "Al", "Al", "Al", "Al", "Al", "Al", "Al", "Al", "Ni", "Ni", "Ni", "Ni", "Ni", "Ni", "Ni", "Ni", "Al", "Al", "Al", "Al", "Al", "Al", "Al", "Al", "Ni", "Ni", "Ni", "Ni", "Ni", "Ni", "Ni", "Ni", "Al", "Al", "Al", "Al", "Al", "Al", "Al", "Al", "Ni", "Ni", "Ni", "Ni", "Ni", "Ni", "Ni", "Ni"], "positions_angstrom": [[4.557, 7.898, 14.043], [7.586, 7.98, 14.11], [3.03, 5.292, 14.052], [6.135, 5.321, 14.15], [9.248, 5.318, 14.053], [1.524, 2.654, 14.154], [4.682, 2.655, 14.12], [7.727, 2.722, 14.04], [3.074, 10.602, 14.164], [3.124, -0.059, 14.066], [6.074, 0.058, 14.06], [9.21, 3.545, 12.393], [4.598, 6.179, 12.433], [7.675, 0.889, 12.468], [3.073, 3.527, 12.467], [6.142, 3.552, 12.429], [6.132, -1.769, 12.482], [1.534, 0.88, 12.488], [4.599, 0.89, 12.411], [7.665, 6.204, 12.447], [3.066, 8.858, 12.42], [6.124, 8.842, 12.426], [3.062, 7.076, 12.395], [6.129, 7.073, 12.423], [1.536, 4.418, 12.419], [4.605, 4.419, 12.446], [7.672, 4.444, 12.434], [7.665, -0.886, 12.487], [3.069, 1.765, 12.475], [6.144, 1.784, 12.431], [9.196, 7.095, 12.468], [4.594, 9.732, 12.46], [4.6, -0.89, 12.41], [4.598, 7.97, 10.692], [7.67, 7.971, 10.7], [3.069, 5.304, 10.692], [6.135, 5.314, 10.696], [9.2, 5.324, 10.692], [1.532, 2.65, 10.713], [4.599, 2.658, 10.7], [7.67, 2.657, 10.694], [-0.002, 0.009, 10.713], [3.06, 0.003, 10.702], [6.141, 0.001, 10.703], [9.202, 3.542, 8.992], [4.601, 6.199, 8.992], [7.669, 0.886, 8.992], [3.068, 3.542, 8.992], [6.135, 3.542, 8.992], [6.135, -1.771, 8.992], [1.534, 0.886, 8.992], [4.601, 0.886, 8.992], [7.669, 6.199, 8.992], [3.068, 8.855, 8.992], [6.135, 8.855, 8.992], [3.067, 7.084, 8.992], [6.135, 7.084, 8.992], [1.534, 4.428, 8.992], [4.601, 4.428, 8.992], [7.669, 4.428, 8.992], [7.669, -0.886, 8.992], [3.067, 1.771, 8.992], [6.135, 1.771, 8.992], [9.202, 7.084, 8.992], [4.601, 9.741, 8.992], [4.601, -0.886, 8.992], [4.607, 7.968, 7.206], [7.674, 7.968, 7.206], [3.073, 5.312, 7.206], [6.141, 5.312, 7.206], [9.208, 5.312, 7.206], [1.54, 2.655, 7.206], [4.607, 2.655, 7.206], [7.675, 2.655, 7.206], [0.006, -0.001, 7.206], [3.073, -0.001, 7.206], [6.141, -0.001, 7.206], [9.204, 3.537, 5.5], [4.603, 6.194, 5.5], [7.671, 0.88, 5.5], [3.069, 3.537, 5.5], [6.137, 3.537, 5.5], [6.137, -1.776, 5.5], [1.536, 0.88, 5.5], [4.603, 0.88, 5.5], [7.671, 6.194, 5.5], [3.069, 8.85, 5.5], [6.137, 8.85, 5.5], [3.082, 7.087, 5.5], [6.15, 7.087, 5.5], [1.548, 4.431, 5.5], [4.616, 4.431, 5.5], [7.684, 4.431, 5.5], [7.684, -0.882, 5.5], [3.082, 1.774, 5.5], [6.15, 1.774, 5.5], [9.217, 7.087, 5.5], [4.616, 9.744, 5.5], [4.616, -0.882, 5.5], [2.644, 0.786, 16.606], [6.53, -0.664, 16.629], [3.397, 3.404, 16.536], [7.242, 2.003, 16.606], [4.214, 6.043, 16.528], [8.019, 4.706, 16.531], [4.995, 8.75, 16.596], [8.842, 7.34, 16.544], [4.22, -1.233, 16.379], [0.391, 0.063, 16.651], [4.96, 1.338, 16.401], [1.11, 2.723, 16.639], [5.722, 3.998, 16.418], [1.861, 5.378, 16.403], [6.507, 6.746, 16.398], [2.706, 8.033, 16.414], [4.584, 0.058, 18.543], [0.752, 1.392, 18.637], [5.345, 2.713, 18.534], [1.52, 4.08, 18.584], [6.118, 5.376, 18.517], [2.284, 6.702, 18.523], [6.891, 8.033, 18.527], [3.05, 9.326, 18.587], [2.284, -0.597, 18.627], [6.116, -1.96, 18.628], [3.055, 2.078, 18.622], [6.885, 0.722, 18.632], [3.826, 4.713, 18.596], [7.644, 3.402, 18.6], [4.592, 7.349, 18.596], [8.411, 6.033, 18.6], [2.669, 0.725, 20.637], [6.503, -0.603, 20.637], [3.436, 3.382, 20.637], [7.27, 2.053, 20.637], [4.203, 6.038, 20.637], [8.037, 4.71, 20.637], [4.969, 8.694, 20.637], [8.804, 7.366, 20.637], [4.203, -1.268, 20.637], [0.368, 0.061, 20.637], [4.97, 1.389, 20.637], [1.135, 2.717, 20.637], [5.736, 4.046, 20.637], [1.902, 5.374, 20.637], [6.503, 6.702, 20.637], [2.669, 8.03, 20.637], [4.586, 0.061, 22.658], [0.752, 1.389, 22.658], [5.353, 2.717, 22.658], [1.518, 4.046, 22.658], [6.12, 5.374, 22.658], [2.285, 6.702, 22.658], [6.887, 8.03, 22.658], [3.052, 9.359, 22.658], [2.285, -0.603, 22.658], [6.12, -1.932, 22.658], [3.052, 2.053, 22.658], [6.887, 0.725, 22.658], [3.819, 4.71, 22.658], [7.654, 3.382, 22.658], [4.586, 7.366, 22.658], [8.42, 6.038, 22.658]]}, "structure_relaxed_by_DFT": {"cell_angstrom": [[7.669, -2.657, 0.0], [3.068, 10.626, 0.0], [0.0, 0.0, 28.158]], "elements": ["Mg", "Mg", "Mg", "Mg", "Mg", "Mg", "Mg", "Mg", "Mg", "Mg", "Mg", "B", "B", "B", "B", "B", "B", "B", "B", "B", "B", "B", "B", "B", "B", "B", "B", "B", "B", "B", "B", "B", "B", "Mg", "Mg", "Mg", "Mg", "Mg", "Mg", "Mg", "Mg", "Mg", "Mg", "Mg", "B", "B", "B", "B", "B", "B", "B", "B", "B", "B", "B", "B", "B", "B", "B", "B", "B", "B", "B", "B", "B", "B", "Mg", "Mg", "Mg", "Mg", "Mg", "Mg", "Mg", "Mg", "Mg", "Mg", "Mg", "B", "B", "B", "B", "B", "B", "B", "B", "B", "B", "B", "B", "B", "B", "B", "B", "B", "B", "B", "B", "B", "B", "Al", "Al", "Al", "Al", "Al", "Al", "Al", "Al", "Ni", "Ni", "Ni", "Ni", "Ni", "Ni", "Ni", "Ni", "Al", "Al", "Al", "Al", "Al", "Al", "Al", "Al", "Ni", "Ni", "Ni", "Ni", "Ni", "Ni", "Ni", "Ni", "Al", "Al", "Al", "Al", "Al", "Al", "Al", "Al", "Ni", "Ni", "Ni", "Ni", "Ni", "Ni", "Ni", "Ni", "Al", "Al", "Al", "Al", "Al", "Al", "Al", "Al", "Ni", "Ni", "Ni", "Ni", "Ni", "Ni", "Ni", "Ni"], "positions_angstrom": [[4.572, 7.916, 14.097], [7.601, 7.978, 14.141], [3.038, 5.302, 14.099], [6.134, 5.321, 14.173], [9.236, 5.322, 14.101], [1.529, 2.664, 14.169], [4.666, 2.661, 14.147], [7.707, 2.712, 14.094], [3.07, 10.611, 14.172], [3.119, -0.043, 14.111], [6.08, 0.049, 14.11], [9.208, 3.545, 12.446], [4.601, 6.187, 12.464], [7.675, 0.888, 12.487], [3.073, 3.534, 12.489], [6.14, 3.548, 12.464], [6.137, -1.77, 12.495], [1.538, 0.882, 12.507], [4.602, 0.889, 12.456], [7.669, 6.201, 12.473], [3.07, 8.856, 12.467], [6.131, 8.847, 12.455], [3.064, 7.083, 12.445], [6.131, 7.082, 12.462], [1.533, 4.427, 12.466], [4.603, 4.428, 12.473], [7.67, 4.443, 12.466], [7.664, -0.88, 12.51], [3.066, 1.772, 12.496], [6.139, 1.784, 12.46], [9.198, 7.095, 12.49], [4.596, 9.74, 12.484], [4.6, -0.884, 12.456], [4.599, 7.97, 10.72], [7.67, 7.971, 10.725], [3.067, 5.308, 10.72], [6.135, 5.314, 10.722], [9.203, 5.32, 10.721], [1.533, 2.653, 10.736], [4.6, 2.656, 10.725], [7.671, 2.658, 10.721], [0.0, 0.005, 10.736], [3.065, 0.001, 10.726], [6.137, 0.001, 10.727], [9.202, 3.542, 8.992], [4.601, 6.199, 8.992], [7.669, 0.886, 8.992], [3.068, 3.542, 8.992], [6.135, 3.542, 8.992], [6.135, -1.771, 8.992], [1.534, 0.886, 8.992], [4.601, 0.886, 8.992], [7.669, 6.199, 8.992], [3.068, 8.855, 8.992], [6.135, 8.855, 8.992], [3.067, 7.084, 8.992], [6.135, 7.084, 8.992], [1.534, 4.428, 8.992], [4.601, 4.428, 8.992], [7.669, 4.428, 8.992], [7.669, -0.886, 8.992], [3.067, 1.771, 8.992], [6.135, 1.771, 8.992], [9.202, 7.084, 8.992], [4.601, 9.741, 8.992], [4.601, -0.886, 8.992], [4.607, 7.968, 7.206], [7.674, 7.968, 7.206], [3.073, 5.312, 7.206], [6.141, 5.312, 7.206], [9.208, 5.312, 7.206], [1.54, 2.655, 7.206], [4.607, 2.655, 7.206], [7.675, 2.655, 7.206], [0.006, -0.001, 7.206], [3.073, -0.001, 7.206], [6.141, -0.001, 7.206], [9.204, 3.537, 5.5], [4.603, 6.194, 5.5], [7.671, 0.88, 5.5], [3.069, 3.537, 5.5], [6.137, 3.537, 5.5], [6.137, -1.776, 5.5], [1.536, 0.88, 5.5], [4.603, 0.88, 5.5], [7.671, 6.194, 5.5], [3.069, 8.85, 5.5], [6.137, 8.85, 5.5], [3.082, 7.087, 5.5], [6.15, 7.087, 5.5], [1.548, 4.431, 5.5], [4.616, 4.431, 5.5], [7.684, 4.431, 5.5], [7.684, -0.882, 5.5], [3.082, 1.774, 5.5], [6.15, 1.774, 5.5], [9.217, 7.087, 5.5], [4.616, 9.744, 5.5], [4.616, -0.882, 5.5], [2.651, 0.776, 16.674], [6.524, -0.669, 16.688], [3.398, 3.402, 16.599], [7.235, 1.997, 16.676], [4.216, 6.042, 16.596], [8.02, 4.693, 16.598], [5.005, 8.743, 16.666], [8.842, 7.329, 16.605], [4.223, -1.237, 16.397], [0.394, 0.054, 16.676], [4.958, 1.331, 16.415], [1.109, 2.717, 16.67], [5.718, 3.994, 16.455], [1.853, 5.376, 16.447], [6.516, 6.737, 16.438], [2.717, 8.022, 16.459], [4.585, 0.052, 18.572], [0.752, 1.384, 18.666], [5.345, 2.703, 18.567], [1.52, 4.074, 18.617], [6.119, 5.369, 18.554], [2.285, 6.695, 18.562], [6.893, 8.031, 18.561], [3.051, 9.319, 18.62], [2.281, -0.599, 18.689], [6.122, -1.97, 18.682], [3.05, 2.076, 18.677], [6.889, 0.71, 18.692], [3.831, 4.705, 18.655], [7.642, 3.395, 18.662], [4.596, 7.344, 18.658], [8.409, 6.028, 18.658], [2.668, 0.719, 20.681], [6.502, -0.609, 20.681], [3.435, 3.376, 20.681], [7.269, 2.047, 20.681], [4.202, 6.032, 20.681], [8.036, 4.704, 20.681], [4.969, 8.689, 20.681], [8.803, 7.36, 20.681], [4.202, -1.273, 20.681], [0.368, 0.055, 20.681], [4.969, 1.383, 20.681], [1.134, 2.711, 20.681], [5.736, 4.04, 20.681], [1.901, 5.368, 20.681], [6.502, 6.696, 20.681], [2.668, 8.024, 20.681], [4.585, 0.055, 22.702], [0.751, 1.383, 22.702], [5.352, 2.711, 22.702], [1.518, 4.04, 22.702], [6.119, 5.368, 22.702], [2.285, 6.696, 22.702], [6.886, 8.024, 22.702], [3.052, 9.353, 22.702], [2.285, -0.609, 22.702], [6.119, -1.938, 22.702], [3.052, 2.047, 22.702], [6.886, 0.719, 22.702], [3.818, 4.704, 22.702], [7.653, 3.376, 22.702], [4.585, 7.36, 22.702], [8.42, 6.032, 22.702]]}, "run_times": ["search of a film's placings with PET-MAD (163 atoms): 55 s on 16 vCPUs (AMD EPYC).", "r²SCAN+rVV10 relaxation of a slab, 5 runs (64 to 163 atoms): 50 to 1,219 s each on 16 vCPUs (AMD EPYC, Intel Xeon)."]}